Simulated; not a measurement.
{"formula": "ThTi2O6", "space_group": "C2/m", "property": "phonon spectrum", "method": {"name": "harmonic phonons by finite displacements in r²SCAN", "program": "The DFT code for the forces and phonopy 4.13 for the interpolation, with our own scripts for the force constants and sums", "known_error": "In our tests of r²SCAN on insulators without moments, the highest optical frequency at Γ, without any longitudinal shift, was typically 1.3% from the measured one (91 crystals) and the entropy at 298 K 1.2% (62), with nine in ten within about 6 and 4%, but one soft polar mode was 30% too low."}, "notes": ["The force constants are from frozen waves at 6 distinct wavevectors, on a superlattice that is at least 7 Å across.", "The LO–TO splitting is from Born charges and ε∞ found by perturbation theory with r²SCAN.", "The optical frequencies at Γ are without the shift of the longitudinal modes.", "The sums over the modes are given whether or not the crystal survives to each temperature, and leave out anharmonicity and thermal expansion.", "An instability between the calculated wavevectors could be missed, as could a weak one to a uniform strain.", "The Debye temperature is that of a Debye spectrum with the same mean frequency, and can lie far from the usual one, which rests on the sound waves.", "The dispersion's lines are in the reciprocal axes of the conventional cell, and run from Γ up to the wave that doubles the primitive cell. A point with * is interpolated, which is least sure for the lowest branches, and can make a real mode imaginary. At ζ = 0 the longitudinal modes have their shift for that direction. On a superlattice under 10 Å across, a low mode with * can be off by half or more, as one was in our test of HfVGe. Here the interpolation may well make the lowest modes too soft.", "Wavevectors q are in the reciprocal axes of the conventional cell.", "The vibrations are calculated without spin–orbit coupling, which can shift them with such heavy atoms.", "The remaining notes are on the crystal's structure and ground state.", "In a wide-gap oxide of Ti, V, Nb, Ta, Mo or W, the gap in r²SCAN is typically 0 to 15% below the measured edge of absorption, by our tests."], "caution": "Some of these results are doubtful; see the notes after them.", "values": {"has_imaginary_modes": false, "highest_frequency_cm-1": 815, "optical_frequencies_at_gamma_cm-1": [114, 114, 117, 176, 186, 187, 239, 248, 268, 315, 326, 328, 380, 391, 402, 454, 475, 480, 494, 521, 596, 603, 665, 763], "highest_longitudinal_frequency_at_gamma_cm-1": 815, "frequencies_at_zone_boundary_cm-1": {"q = (1/2, 1/2, 1/2)": [16, 98, 135, 152, 171, 190, 216, 232, 253, 258, 309, 314, 340, 342, 357, 400, 423, 443, 481, 489, 499, 525, 557, 622, 653, 765, 767], "q = (1/2, 1/2, 0)": [21, 76, 132, 161, 172, 185, 215, 242, 269, 269, 288, 302, 330, 337, 368, 409, 413, 446, 467, 488, 517, 551, 551, 560, 697, 757, 765], "q = (1, 0, 0)": [48, 82, 92, 96, 101, 133, 176, 204, 236, 246, 259, 295, 310, 315, 319, 371, 381, 419, 435, 483, 489, 512, 515, 596, 703, 757, 777], "q = (1, 0, 1/2)": [53, 56, 94, 99, 117, 131, 172, 188, 248, 262, 275, 297, 307, 311, 320, 364, 397, 424, 456, 465, 477, 499, 590, 597, 691, 698, 804], "q = (0, 0, 1/2)": [72, 79, 96, 110, 114, 143, 151, 174, 190, 247, 257, 297, 324, 334, 337, 376, 388, 388, 478, 479, 487, 543, 591, 595, 627, 753, 786]}, "dispersion_cm-1": {"(ζ, 0, 0)": {"ζ = 0": [0, 0, 0, 114, 117, 125, 176, 186, 190, 239, 268, 281, 315, 326, 370, 391, 402, 407, 475, 479, 486, 494, 596, 603, 661, 763, 782], "ζ = 1/2*": [61, 66, 83, 94, 128, 134, 177, 178, 222, 242, 265, 284, 315, 319, 364, 372, 390, 411, 435, 481, 489, 493, 564, 596, 691, 761, 780], "ζ = 1": [48, 82, 92, 96, 101, 133, 176, 204, 236, 246, 259, 295, 310, 315, 319, 371, 381, 419, 435, 483, 489, 512, 515, 596, 703, 757, 777]}, "(0, ζ, 0)": {"ζ = 0": [0, 0, 0, 114, 117, 120, 176, 186, 187, 248, 268, 273, 326, 328, 380, 391, 402, 454, 470, 479, 494, 521, 596, 603, 665, 740, 763], "ζ = 1/2": [23, 77, 146, 164, 170, 185, 203, 221, 255, 282, 287, 318, 331, 341, 371, 382, 434, 440, 480, 486, 494, 551, 559, 559, 698, 754, 768], "ζ = 1": [48, 82, 92, 96, 101, 133, 176, 204, 236, 246, 259, 295, 310, 315, 319, 371, 381, 419, 435, 483, 489, 512, 515, 596, 703, 757, 777]}, "(0, 0, ζ)": {"ζ = 0": [0, 0, 0, 114, 117, 137, 176, 186, 195, 239, 268, 285, 315, 326, 337, 384, 391, 402, 475, 479, 494, 521, 596, 603, 622, 763, 777], "ζ = 1/4*": [45, 50, 80, 109, 116, 131, 175, 182, 188, 243, 261, 292, 319, 331, 336, 385, 390, 391, 479, 482, 486, 532, 596, 598, 624, 757, 783], "ζ = 1/2": [72, 79, 96, 110, 114, 143, 151, 174, 190, 247, 257, 297, 324, 334, 337, 376, 388, 388, 478, 479, 487, 543, 591, 595, 627, 753, 786]}}, "density_of_states": {"bin_width_cm-1": 50, "percent_of_modes": [3, 6, 6, 10, 7, 10, 10, 8, 8, 7, 7, 5, 2, 3, 3, 5, 0]}, "mean_frequency_cm-1": 360, "mean_frequency_by_element_cm-1": {"Th": 111, "Ti": 312, "O": 418}, "debye_temperature_of_the_mean_frequency_K": 691, "widest_gap_cm-1": 0, "zero_point_energy_meV_per_atom": 67.0, "vibrational_free_energy_meV_per_atom": {"50 K": 67, "100 K": 65, "200 K": 56, "298 K": 39, "600 K": -48, "1000 K": -218}, "vibrational_entropy_J_per_K_mol_atoms": {"50 K": 1.7, "100 K": 5.1, "200 K": 12.9, "298 K": 19.7, "600 K": 34.6, "1000 K": 46.7}, "isochoric_heat_capacity_J_per_K_mol_atoms": {"50 K": 2.9, "100 K": 7.5, "200 K": 15.0, "298 K": 19.0, "600 K": 23.1, "1000 K": 24.2}, "isochoric_specific_heat_at_298_K_J_per_g_K": 0.403, "mean_on_site_force_constant_N_per_m": {"Th": 277, "Ti": 344, "O": 198}, "rms_displacement_along_one_axis_at_298_K_Å": null, "rms_displacement_along_one_axis_at_0_K_Å": null, "rms_displacement_by_axis_at_298_K_Å": null}, "measured": ["Measured: highest zone-centre phonon 765 cm⁻¹ (brannerite (monoclinic), ceramic, Raman spectroscopy)."], "structure": {"cell": {"a": 9.852, "b": 3.823, "c": 7.05, "beta": 119.07}, "sites": [["Th", "2a", 0, 0, 0], ["Ti", "4i", 0.1765, 0, 0.6062], ["O", "4i", 0.0237, 0, 0.6879], ["O", "4i", 0.2791, 0, 0.4056], ["O", "4i", 0.3439, 0, 0.8899]], "relaxed_in": "r²SCAN", "starting_structure": "a measured one from the Crystallography Open Database"}, "ground_state": {"method": "r²SCAN", "program": "dft", "energy_above_hull_meV_per_atom": 0, "magnetic_order": "none"}, "notes_on_the_results": {"notes": ["No mode is imaginary at the wavevectors that were calculated. Between them the interpolation dips to 14i cm⁻¹ in a few modes, which is probably its own error. Calculated directly at q = (0, 1/2, 0), where it gave 10i, the lowest mode is 23 cm⁻¹.", "The zone's boundary is listed only where a wave doubles the cell. The softest mode there has 85% of its kinetic energy on Th and 13% on O. Th moves furthest.", "The spectrum has no gap wider than 6 cm⁻¹.", "The displacements are unsettled and may be far off, and the sums at 50 to 200 K are less sure than the rest, since they rest on the longest waves, which the interpolation makes too soft."]}, "run_times": {"this_property": ["r²SCAN single point, 47 runs: from 10 s (9 atoms, 144 k-points) to 88 s (18 atoms, 96 k-points) on 4 vCPUs, summing to 31 min.", "r²SCAN single point, 42 runs: from 8 s (18 atoms, 96 k-points) to 28 s (36 atoms, 36 k-points) on 16 vCPUs, summing to 11 min.", "r²SCAN DFPT permittivity and Born charges with their ground state (9 atoms, 100 k-points, further k-points of its own for the field's response): 11 s on 16 vCPUs (AMD EPYC).", "phonopy, phonon spectrum and thermal properties from given force constants (9 atoms): 5 s on 4 vCPUs (AMD EPYC).", "phonopy, phonon density of states from given force constants (9 atoms): 3 s on 4 vCPUs (AMD EPYC).", "phonopy, phonon dispersion from given force constants (9 atoms): 2 s on 4 vCPUs (AMD EPYC).", "Together these used 4.9 vCPU-hours."]}}